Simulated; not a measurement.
{"formula": "Sn4AsSe7", "space_group": "Cm", "property": "relaxed structure and formation energy", "method": {"name": "r²SCAN+rVV10", "program": "dft", "known_error": "On layered crystals in our tests, it missed measured formation enthalpies by 0.08 eV per atom and volumes by 1.9% on average. Its competing phases and elements may have used any of our builds. Put on one zero, their energies agreed within 0.13 meV per atom in nine of ten, but about one magnetic run in fifty ended in another state."}, "notes": ["The values with spin–orbit coupling rest on a further run, with no atom moved. All the others leave it out.", "The hull is built from a list of measured and predicted phases of these elements, in the same method. Most of those were relaxed by a learned potential and then loosely by DFT, which in a few left the potential's cell as it was.", "The states at the Fermi level are averaged over about 0.1 eV.", "A label such as Sn1 counts that element's sites, in the structure's order.", "The formation energy is relative to grey Sn, grey As and trigonal Se.", "Our list of phases has no other structure of this formula, so none was compared."], "structure": {"cell": {"a": 13.016, "b": 3.99, "c": 12.461, "beta": 104.36}, "sites": [["Sn", "2a", 0, 0, 0], ["Sn", "2a", 0.1032, 0, 0.4467], ["Sn", "2a", 0.3442, 0, 0.2023], ["Sn", "2a", 0.6662, 0, 0.827], ["As", "2a", 0.846, 0, 0.5632], ["Se", "2a", 0.0123, 0, 0.7909], ["Se", "2a", 0.2574, 0, 0.6443], ["Se", "2a", 0.3504, 0, 0.9737], ["Se", "2a", 0.4747, 0, 0.4902], ["Se", "2a", 0.6496, 0, 0.0472], ["Se", "2a", 0.726, 0, 0.3792], ["Se", "2a", 0.9966, 0, 0.2193]], "relaxed_in": "r²SCAN+rVV10", "before_relaxation": {"source": "a calculated one from the Alexandria database", "space_group": "Cm", "cell": {"a": 13.275, "b": 3.997, "c": 12.791, "beta": 104.24}, "sites": [["Sn", "2a", 0, 0, 0], ["Sn", "2a", 0.1021, 0, 0.446], ["Sn", "2a", 0.3488, 0, 0.2063], ["Sn", "2a", 0.6682, 0, 0.8323], ["As", "2a", 0.8459, 0, 0.5641], ["Se", "2a", 0.014, 0, 0.7934], ["Se", "2a", 0.2533, 0, 0.6428], ["Se", "2a", 0.3514, 0, 0.9762], ["Se", "2a", 0.4626, 0, 0.476], ["Se", "2a", 0.6495, 0, 0.0471], ["Se", "2a", 0.7273, 0, 0.3828], ["Se", "2a", 0.9997, 0, 0.2187]]}}, "values": {"formation_energy_eV_per_atom": -0.35, "energy_above_hull_meV_per_atom": 62, "cohesive_energy_eV_per_atom": 3.34, "band_gap_eV": 0.0, "states_at_fermi_level_per_eV_per_atom": 0.33, "unenhanced_sommerfeld_coefficient_mJ_per_K2_per_mol_of_atoms": 0.78, "density_g_per_cm3": 5.84, "volume_Å3_per_atom": 26.12, "magnetic_order": "none", "formation_energy_with_spin_orbit_eV_per_atom": -0.344, "band_gap_with_spin_orbit_eV": 0.0, "states_at_fermi_level_with_spin_orbit_per_eV_per_atom": 0.33, "dimensions_of_bonding": 2, "is_polar": true, "nearest_neighbours_Å": {"As–Se": 2.43, "Sn–Se": 2.65}, "neighbours": {"Sn1": "6 Se (1 at 2.65, 1 at 2.74 and 4 at 2.75 Å) [SnSe₆ octahedron, angles 86 to 96°]", "Sn2": "6 Se at 2.74 to 2.83 Å [SnSe₆ octahedron, angles 83 to 100°]", "Sn3": "5 Se (2 at 2.78, 1 at 2.87 and 2 at 3.42 Å) [3 more Se at 3.57 to 3.59 Å]", "Sn4": "7 Se (3 at 2.78 to 2.81 and 4 at 3.30 to 3.45 Å)", "As": "6 Se at 2.43 to 3.11 Å", "Se1": "3 Sn (1 at 2.65 and 2 at 2.78 Å) and 1 As at 3.11 Å", "Se2": "2 As at 2.63 Å and 3 Sn (1 at 2.76 and 2 at 3.45 Å)", "Se3": "5 Sn (2 at 2.75, 1 at 2.87 and 2 at 3.30 Å)", "Se4": "2 Sn at 2.74 Å and 2 As at 2.89 Å", "Se5": "5 Sn (2 at 2.75, 1 at 2.81 and 2 at 3.42 Å)", "Se6": "1 As at 2.43 Å and 2 Sn at 2.81 Å", "Se7": "4 Sn (1 at 2.74, 2 at 2.78 and 1 at 2.83 Å)"}, "shortest_distances_of_other_pairs_Å": {"Sn–Sn": 3.95}, "lowest_mixture_of_other_formulas": [{"formula": "SnSe2", "space_group": "P-3m1", "share_of_atoms": 0.75, "formation_energy_eV_per_atom": -0.443, "structure_is_from": "the Materials Project"}, {"formula": "SnSe", "space_group": "Pnma", "share_of_atoms": 0.167, "formation_energy_eV_per_atom": -0.478, "structure_is_from": "the Materials Project"}, {"formula": "As", "share_of_atoms": 0.083}], "energy_above_that_mixture_meV_per_atom": 62}, "notes_on_the_results": {"notes": ["DFT reaches this structure both by itself and after a learned potential has taken the relaxation's first steps. No distortion of lower symmetry was looked for, except any that an order of spins or orbitals brings, so the crystal may be unstable against one.", "Through its 5 to 7 Se, each Sn shares faces with 0 to 2 Sn, edges with 2 to 8 Sn and 0 to 3 As, and corners with 4 to 5 Sn and 0 to 4 As. Through its 6 Se, As shares edges with 4 Sn and 2 As, and corners with 7 Sn.", "The strongest bonds, judged by their lengths, form layers, and the shortest contact between those is As–Se at 3.11 Å.", "No moments survive from a start with parallel spins."]}, "run_times": {"relaxation_and_ground_state": ["The learned potential PET-MAD, first guess at the structure, which DFT may not use (12 atoms): 13 s on 4 vCPUs (AMD EPYC).", "r²SCAN+rVV10 single point, 2 runs (12 atoms, 36 k-points, spin-polarised): 22 to 26 s each on 4 vCPUs (AMD EPYC).", "r²SCAN+rVV10 single point, 2 runs (12 atoms, 120 k-points, light settings): 9 s and 15 s (spin-polarised) on 16 vCPUs (AMD EPYC).", "r²SCAN+rVV10 relaxation, 4 runs (12 atoms): from 18 s (60 k-points, 7 steps) to 56 s (120 k-points, 13 steps) on 16 vCPUs (AMD EPYC), summing to 2.5 min.", "r²SCAN+rVV10 single point with band energies (12 atoms, 150 k-points, bands at 236 k-points): 37 s on 16 vCPUs (AMD EPYC).", "r²SCAN+rVV10 single point with density of states (12 atoms, 80 k-points, 640-point k-mesh for the density of states): 20 s on 16 vCPUs (AMD EPYC).", "r²SCAN+rVV10+SOC single point with density of states (12 atoms, 80 k-points, 640-point k-mesh for the density of states): 1.8 min on 16 vCPUs (AMD EPYC).", "Together these used 94 vCPU-minutes."]}}